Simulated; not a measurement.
{"what": "The passage of one Ag atom through graphene with a divacancy.", "series": ["Metals through graphene with a divacancy (the metal changes)", "Ag through openings in graphene (the opening changes)", "Ag through sheets with a divacancy (the sheet changes)"], "method": "Plane-wave PAW DFT in our DFT code, with a smooth cutoff about 420 eV, Gaussian smearing of 0.05 eV, a dipole correction and a search for lower electronic states at each minimum and top. Structures, and every value that names no other method, are from r²SCAN+rVV10 on a shifted 2×2 k-mesh, at its own lattice constant. The values of HSE06+rVV10, rev-vdW-DF2, RPBE are single points at those structures, and not their own minima or saddles. HSE06's rVV10 has our DFT code's own fitted damping. RPBE has no dispersion. Each value under energies includes the change that r²SCAN+rVV10 gave on a shifted 4×4 k-mesh. The periodic cell is neutral, with one guest, and the sheet free-standing, with no substrate, metal film or field. Energies are static, with no zero-point or thermal terms, and with collinear spin and no spin–orbit coupling.", "search": "The learned potential PET-MAD-S 1.6 proposed the structures: it dropped the atom on up to ten spots of each face (or of one, where they're alike) and put it at 16 random places in the sheet, all within 2.5 Å of the defect's middle, and relaxed 6 ways through, of which 1 had its minima relaxed in DFT. The minima and tops given here were then relaxed in r²SCAN+rVV10, with every atom free and the cell fixed, the tops by a climbing elastic band. The atom was also dropped into the widest channel in r²SCAN+rVV10 itself. The path is the lowest over all those hops, which may be joined through copies by symmetry. Hops that looked far lower than the highest weren't climbed. No path was tried on which the atom stays behind in place of one of the sheet's, so a lower route may exist.", "lab_check": "The barriers are unchecked, as we found no measured one for a metal's passage through a known opening. Against related measurements, mostly on supported sheets or bulk crystals, r²SCAN+rVV10 missed two of our marks. Taking a top under the free atom's energy plus 0.3 eV as passable, it gave 4 of 5 reported outcomes (3 of them inferred with DFT's help), but not the only one that was blocked, Au at bilayer silica. For K on graphene it gave a binding 46% (0.46 eV) stronger, and a height just over 7% lower, than those on graphite, against marks of 25% and 7%. It met our marks on 6 bond lengths in graphene's holes (1.2% off on average; 4 are EXAFS fits of N-doped carbon powders) and on adatoms' sites and magnetism (5 of 6 right, but not Co's site).", "known_errors": "The search can miss a lower path or minimum. A second one, with other random starts and twice the effort, moved 5 of 58 random cases' barriers by over 0.1 eV: one down by 0.4 eV (53%), and four up by 8 to 14%. Another learned potential led DFT to a barrier over 0.1 eV lower in 2 of 27 (by 4 to 5%), and to such a deeper minimum in 1 of 28 (by 7% of its binding). Cells about twice as large moved 10 barriers by 0.05 eV on average (1.5% of their mean, but 45% of the smallest), and their binding energies by up to 7%, though the cases that depend most on the k-mesh weren't among them. In 4 cases VASP, on the same structures, differed by up to 0.02 eV in the barrier (at most 8%) and up to 0.13 eV in the binding energy (29% of that one).", "definitions": "A minimum counts if the guest has pulled none of the sheet's atoms from its place and lies within 3.3 Å of the defect's axis, or else only where no other was found. A landing is the lowest such one that an atom dropped from that side relaxed into, which can lie within the sheet, or at which the proposed paths stopped at over 0.5 Å from the middle on that side, if the way from there has the same top. A barrier is the path's top over that landing, so it leaves out the energy to get away again afterwards. The binding energy is the free atom's and the empty sheet's, less that of the deepest minimum that counts, which needn't lie on the path. A height is over the sheet's middle plane, as that lies about the atom. The solid metal is fcc Ag.", "empty_sheet": {"cell": "C70", "unstrained_lattice_constant_A": 2.455, "faces_are_alike": true, "widest_straight_channel_radius_to_the_nuclei_A": 1.77, "buckling_A": 0.01, "cell_moment_muB": {"r²SCAN+rVV10": 0.0, "HSE06+rVV10": 0.0, "rev-vdW-DF2": 0.0, "RPBE": 0.0}, "work_function_of_the_upper_face_eV": 4.47, "about": "This is the lowest form that was found from starts near the plain cut. One whose atoms have hopped to other sites could be lower.", "largest_move_as_the_opening_relaxed_A": 0.34}, "free_atom_moment_muB": {"r²SCAN+rVV10": 1.0, "HSE06+rVV10": 1.0, "rev-vdW-DF2": 1.0, "RPBE": 1.0}, "outcome": "A trap lies on the path, out of which the atom has to climb about 2.1 eV in r²SCAN+rVV10, more than the barrier from above. In r²SCAN+rVV10 the opening holds the atom 2.8 eV more tightly than the perfect sheet does, so getting away costs more than passing.", "energies": {"barrier_from_above_eV": {"r²SCAN+rVV10": 0.1, "HSE06+rVV10": 0.32, "rev-vdW-DF2": 0.2, "RPBE": 0.46}, "binding_energy_eV": {"r²SCAN+rVV10": 3.09, "HSE06+rVV10": 2.85, "rev-vdW-DF2": 2.34, "RPBE": 1.15}, "top_over_the_free_atom_eV": {"r²SCAN+rVV10": -0.98, "HSE06+rVV10": -0.64, "rev-vdW-DF2": -0.6, "RPBE": 0.28}, "top_over_the_deepest_minimum_eV": {"r²SCAN+rVV10": 2.11, "HSE06+rVV10": 2.21, "rev-vdW-DF2": 1.75, "RPBE": 1.43}, "deepest_minimum_over_the_solid_metal_eV": {"r²SCAN+rVV10": 0.07}, "top_over_the_solid_metal_eV": {"r²SCAN+rVV10": 2.19}, "deepest_minimum_over_an_adatom_on_the_perfect_sheet_eV": {"r²SCAN+rVV10": -2.82, "HSE06+rVV10": -2.67, "rev-vdW-DF2": -2.18, "RPBE": -1.39}, "top_over_an_adatom_on_the_perfect_sheet_eV": {"r²SCAN+rVV10": -0.7, "HSE06+rVV10": -0.46, "rev-vdW-DF2": -0.43, "RPBE": 0.04}}, "agreement": {"barrier_from_above": "The 4 functionals span 0.36 eV (360% of r²SCAN+rVV10's value), and agree on the sign.", "binding_energy": "The 4 functionals span 1.94 eV (63% of r²SCAN+rVV10's value), and agree on the sign.", "top_over_the_free_atom": "The 4 functionals span 1.26 eV (129% of r²SCAN+rVV10's value), and differ in sign."}, "landing_from_above": {"height_A": 1.78, "nearest_neighbours_A": {"C": [2.49, 2.49, 2.49, 2.5]}, "guest_hirshfeld_moment_muB": 0.0, "guest_bader_charge_e": 0.5, "largest_move_of_a_sheet_atom_A": 0.09, "cell_moment_muB": {"r²SCAN+rVV10": 0.0, "HSE06+rVV10": 0.0, "rev-vdW-DF2": 0.0, "RPBE": 0.0}, "work_function_of_the_upper_face_eV": 4.27}, "deepest_minimum": {"height_A": 0.34, "nearest_neighbours_A": {"C": [1.98, 1.98, 1.98, 1.98]}, "guest_hirshfeld_moment_muB": 0.05, "guest_bader_charge_e": 0.67, "sheet_bonds_opened": ["C–C from 1.81 to 2.77 Å", "C–C from 1.81 to 2.77 Å"], "largest_move_of_a_sheet_atom_A": 0.65, "cell_moment_muB": {"r²SCAN+rVV10": 1.0, "HSE06+rVV10": 1.0, "rev-vdW-DF2": 0.82, "RPBE": 0.93}, "about_the_moments": "On the finer k-mesh r²SCAN+rVV10 gives the cell 0.49 μB, so these moments, and the splitting of any levels, come partly from the coarser one.", "work_function_of_the_upper_face_eV": 4.84}, "top_of_the_path": {"height_A": 1.36, "nearest_neighbours_A": {"C": [2.26, 2.27, 2.28, 2.28]}, "guest_hirshfeld_moment_muB": 0.0, "guest_bader_charge_e": 0.51, "largest_move_of_a_sheet_atom_A": 0.22, "cell_moment_muB": {"r²SCAN+rVV10": 0.0, "HSE06+rVV10": 1.0, "rev-vdW-DF2": 0.0, "RPBE": 0.0}, "about_the_moments": "On the finer k-mesh r²SCAN+rVV10 gives the cell 0.73 μB, so these moments, and the splitting of any levels, come partly from the coarser one.", "work_function_of_the_upper_face_eV": 4.08, "energy_of_bending_the_sheet_alone_eV": 0.73}, "path": {"about": "From above to below, in r²SCAN+rVV10, without the finer mesh. Energies count from the landing from above, and the images' include the smearing's entropy.", "steps": [{"minimum_eV": 0.0, "height_A": 1.78, "nearest_neighbours_A": {"C": [2.49, 2.49, 2.49, 2.5]}}, {"hop": "climbed", "top_eV": 0.15, "images_height_A": [1.78, 1.36, 0.72, 0.25, 0.34], "images_eV": [0.0, 0.15, -1.21, -1.86, -1.89], "images_cell_moment_muB": [0.0, 0.0, 1.0, 1.0, 1.0]}, {"minimum_eV": -1.89, "height_A": 0.34, "nearest_neighbours_A": {"C": [1.98, 1.98, 1.98, 1.98]}}, {"hop": "climbed", "top_eV": 0.15, "images_height_A": [0.34, 0.04, -0.28, -1.36, -1.78], "images_eV": [-1.89, -1.91, -1.89, 0.15, 0.0], "images_cell_moment_muB": [1.0, 1.0, 1.0, 0.0, 0.0]}, {"minimum_eV": 0.0, "height_A": -1.78, "nearest_neighbours_A": {"C": [2.49, 2.49, 2.49, 2.5]}}], "crosses_this_far_from_the_axis_A": 0.0}, "structures": {"about": "Cartesian positions in Å, from r²SCAN+rVV10, of the guest and of 24 of the sheet's atoms about its way.", "cell": [[14.728, 0.0, 0.0], [-7.364, 12.755, 0.0], [0.0, 0.0, 14.0]], "empty": ["C -1.94 2.46 0.00", "C -0.87 1.54 0.00", "C -1.89 3.87 0.00", "C 1.89 -3.87 0.01", "C 0.87 -1.54 0.00", "C 1.94 -2.46 0.00", "C 1.77 0.02 0.00", "C 3.10 -0.45 0.00", "C 0.43 2.20 0.00", "C 1.69 1.48 0.00", "C -0.64 4.52 0.00", "C 0.53 3.72 0.00", "C 3.20 -1.84 0.01", "C 4.29 0.30 0.00", "C 2.95 2.32 0.00", "C -4.29 -0.30 0.00", "C -4.23 -1.71 0.00", "C -2.95 -2.32 0.00", "C -3.10 0.45 0.00", "C -1.77 -0.02 0.00", "C -3.20 1.84 0.00", "C -0.53 -3.72 0.00", "C -1.69 -1.48 0.00", "C -0.43 -2.20 0.00"], "landing_from_above": ["Ag 0.00 0.00 1.77", "C -1.94 2.45 0.07", "C -0.86 1.55 0.02", "C -1.88 3.87 0.05", "C 1.88 -3.87 0.03", "C 0.86 -1.55 0.01", "C 1.94 -2.45 0.05", "C 1.77 0.03 0.00", "C 3.09 -0.45 0.05", "C 0.46 2.23 -0.07", "C 1.70 1.52 -0.08", "C -0.64 4.53 -0.01", "C 0.54 3.73 -0.06", "C 3.19 -1.84 0.07", "C 4.29 0.30 0.03", "C 2.96 2.33 -0.07", "C -4.29 -0.30 0.04", "C -4.24 -1.71 -0.01", "C -2.96 -2.33 -0.06", "C -3.09 0.45 0.07", "C -1.77 -0.03 0.02", "C -3.19 1.84 0.09", "C -0.54 -3.73 -0.07", "C -1.70 -1.52 -0.07", "C -0.46 -2.23 -0.08"], "deepest_minimum": ["Ag 0.00 0.00 0.60", "C -1.78 2.50 0.27", "C -0.53 1.90 0.41", "C -1.82 3.91 0.10", "C 1.82 -3.91 0.10", "C 0.53 -1.90 0.41", "C 1.78 -2.50 0.27", "C 1.91 0.49 0.41", "C 3.05 -0.29 0.25", "C 0.67 2.60 0.23", "C 1.92 1.88 0.22", "C -0.61 4.64 0.00", "C 0.64 3.97 0.01", "C 3.02 -1.74 0.23", "C 4.30 0.38 0.07", "C 3.12 2.54 -0.01", "C -4.30 -0.38 0.07", "C -4.32 -1.79 -0.03", "C -3.12 -2.54 -0.01", "C -3.05 0.30 0.25", "C -1.91 -0.49 0.41", "C -3.02 1.74 0.24", "C -0.64 -3.97 0.00", "C -1.92 -1.88 0.22", "C -0.67 -2.60 0.23"], "top_of_the_path": ["Ag -0.01 0.01 1.39", "C -1.90 2.47 0.10", "C -0.74 1.70 0.07", "C -1.87 3.89 0.05", "C 1.87 -3.89 0.04", "C 0.75 -1.69 0.06", "C 1.90 -2.47 0.08", "C 1.84 0.20 0.06", "C 3.09 -0.41 0.08", "C 0.53 2.36 -0.05", "C 1.77 1.63 -0.05", "C -0.63 4.57 -0.02", "C 0.57 3.81 -0.07", "C 3.15 -1.82 0.10", "C 4.30 0.33 0.04", "C 3.01 2.40 -0.07", "C -4.30 -0.33 0.05", "C -4.27 -1.74 -0.02", "C -3.01 -2.40 -0.07", "C -3.09 0.41 0.10", "C -1.85 -0.21 0.08", "C -3.15 1.82 0.11", "C -0.57 -3.81 -0.07", "C -1.77 -1.64 -0.05", "C -0.53 -2.35 -0.05"]}, "run_times": ["relaxation with r²SCAN+rVV10 in our DFT code (2 atoms): 4 s on 8 vCPUs (AMD EPYC).", "starting structures, relaxed by the learned potential PET-MAD-S 1.6 (70 atoms): 71 s on 4 vCPUs (AMD EPYC).", "r²SCAN+rVV10 relaxations in our DFT code, with searches for lower electronic states, 22 runs (70 to 71 atoms): 85 to 644 s each on 16 vCPUs (AMD EPYC).", "a search for resting places and paths, by the learned potential PET-MAD-S 1.6 (71 atoms): 539 s on 8 vCPUs (AMD EPYC).", "r²SCAN+rVV10 climbing elastic band in our DFT code, with a search for lower electronic states at its top, 2 runs (71 atoms): 679 to 829 s each on 16 vCPUs (AMD EPYC).", "single points in our DFT code, with searches for lower electronic states, by r²SCAN+rVV10, rev-vdW-DF2, RPBE, 5 runs (1 to 71 atoms): 34 to 384 s each on 16 vCPUs (AMD EPYC).", "HSE06+rVV10 single point in our DFT code, started from r²SCAN+rVV10's, with searches for lower electronic states, 5 runs (1 to 71 atoms): 17 to 41 s each on one H200.", "single points in our DFT code, with searches for lower electronic states, by r²SCAN+rVV10 (70 atoms): 121 s on 16 vCPUs (AMD EPYC).", "r²SCAN+rVV10 relaxation of the solid metal in our DFT code (1 atoms): 7 s on 8 vCPUs (AMD EPYC)."]}